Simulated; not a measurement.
{"formula": "SrSnO3", "space_group": "Pnma", "property": "large polarons", "method": {"name": "r²SCAN, by Fröhlich's model and Feynman's solution of it, from the band masses, the Born charges and the vibrations at Γ", "program": "dft", "known_error": "In our tests on six simple semiconductors and halides, the electrons' coupling lay within 20% of the value that follows from measurements in five (listed by Devreese, arXiv:cond-mat/0004497) and was half of it in CuCl (whose measured phonon we took from memory), and holes, edges of d or f bands and compounds of Pb, Bi or Po weren't tested."}, "notes": ["Spin–orbit coupling is left out. Where the edge is made of the p, d or f levels of Sn, it can change a mass severalfold, and the other values change with the mass.", "Masses are in electron masses, at the polar phonons' energy from each band edge, and α is the Fröhlich coupling. The model leaves out short-range forces, which can trap a carrier whatever its α.", "Here k is in the reciprocal vectors of the cell that is given.", "The remaining notes are on the crystal's structure and ground state.", "The gap in r²SCAN is typically 20 to 30% too narrow, by our tests."], "structure": {"cell": {"a": 5.73, "b": 8.09, "c": 5.72}, "sites": [["Sr", "4c", 0.0272, 0.25, 0.4945], ["Sn", "4a", 0, 0, 0], ["O", "4c", 0.4863, 0.25, 0.5671], ["O", "8d", 0.217, 0.5353, 0.7166]], "relaxed_in": "r²SCAN", "starting_structure": "a measured one from the Crystallography Open Database"}, "values": {"electron_frohlich_coupling": 1.74, "electron_polaron_binding_meV": 107, "electron_polaron_mass_m_e": 0.5, "hole_frohlich_coupling": null, "hole_polaron_binding_meV": null, "hole_polaron_mass_m_e": null, "mean_longitudinal_polar_phonon_meV": 60}, "ground_state": {"method": "r²SCAN", "program": "dft", "energy_above_hull_meV_per_atom": 0, "magnetic_order": "none"}, "notes_on_the_results": {"notes": ["ε∞ is 3.99 and ε₀ is 15.9, and 1/ε∞ − 1/ε₀, as a mean over directions, is 0.188. The longitudinal polar modes that screen most lie between 35 and 90 meV.", "Electrons, at Γ: the conductivity mass is 0.36, and α uses ⟨√m⟩² = 0.36. Summed over the polar modes, α is 1.74, and with a mean phonon of 60 meV the length √(ħ/2mω) is 13.2 Å. The polaron is bound by 107 meV, and its mass is 0.50.", "Holes, at the zone-boundary point k = (0.5, 0, 0.5): the conductivity mass is 2.0, and α uses ⟨√m⟩² = 2.1, over 2 bands. Summed over the polar modes, α is 4.20, and with a mean phonon of 60 meV the length √(ħ/2mω) is 5.5 Å. The polaron is bound by 270 meV, and its mass is 5.9. The bands' mixing, which is left out, would make the polaron heavier. By direction and band, the masses run from about 1.4 to 4.4 or more, so one mass stands for them only roughly. So heavy a carrier, with so short a length, may really be a small polaron, which this model doesn't describe. None of these numbers for the holes counts as a value, since in r²SCAN another valley, or a flat stretch of the band, lies within 0.05 eV of their edge, and the model leaves that out."]}, "run_times": {"this_property": ["r²SCAN DFPT Γ-point phonons, permittivity and Born charges with their ground state (20 atoms, 72 k-points, 288-point k-mesh for the field's response in a reduced basis): 5.2 min on 16 vCPUs (AMD EPYC).", "r²SCAN single point with band energies, 2 runs (20 atoms, 36 k-points, bands at 56 k-points): 5 to 15 s each on 16 vCPUs.", "r²SCAN single point with band energies, 2 runs (20 atoms, 36 k-points, bands at 4 k-points): 5 to 6 s each on 4 vCPUs (AMD EPYC).", "Together these used 90 vCPU-minutes."]}}